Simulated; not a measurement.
{"formula": "Rb2KUS4", "space_group": "P2/m", "property": "band gap", "method": {"name": "HSE06, without phonons or spin–orbit coupling", "program": "dft", "known_error": "We have no test on such magnets, and in our tests on four magnetic dioxides of actinides HSE06 missed the measured gap by 0.3 eV on average."}, "notes": ["Whether the gap is direct is judged in the zone of the magnetic cell, which is twice as large as the crystal's primitive cell and folds its bands.", "Spin–orbit coupling, which is left out, splits a partly filled f shell, and may change this gap markedly.", "The remaining notes are on the crystal's structure and ground state.", "A partly filled 5f shell has several states in r²SCAN, and a calculation can end in one that is up to 0.1 eV per atom above the lowest, with another gap and another ranking of the magnetic orders.", "The ground state's moments on uranium are the spins alone, without the orbital moments that spin–orbit coupling brings. The real moments on uranium, and their order, may be quite different, or they may vanish.", "r²SCAN puts the filled 5f levels of uranium too high and the empty ones too low, so the real gap may be much wider than r²SCAN's.", "r²SCAN+rVV10 can choose the wrong magnetic order, or give one to a crystal that really has none."], "values": {"band_gap_eV": 2.23, "gap_type": "indirect", "least_direct_gap_eV": 2.34, "band_gap_with_spin_orbit_eV": null}, "structure": {"cell": {"a": 7.584, "b": 4.189, "c": 7.862, "beta": 108.01}, "sites": [["Rb", "1a", 0, 0, 0], ["Rb", "1e", 0.5, 0.5, 0], ["K", "1f", 0, 0.5, 0.5], ["U", "1g", 0.5, 0, 0.5], ["S", "2m", 0.2915, 0, 0.6959], ["S", "2n", 0.3021, 0.5, 0.3081]], "relaxed_in": "r²SCAN+rVV10", "starting_structure": "a calculated one from the Alexandria database"}, "ground_state": {"method": "r²SCAN+rVV10", "program": "dft", "energy_above_hull_meV_per_atom": 25, "band_gap_eV": 1.14, "band_gap_with_spin_orbit_eV": 0.82, "magnetic_order": "antiferromagnetic"}, "notes_on_the_results": {"notes": ["HSE06 with spin–orbit coupling isn't set up here for magnets. The change that the coupling makes in r²SCAN+rVV10 would leave a gap of 1.91 eV, but what it does to this partly filled shell there needn't hold in HSE06."]}, "run_times": {"this_property": ["HSE06 single point with band energies, 2 runs (16 atoms, 20 k-points, bands at 6 k-points, spin-polarised): 8.0 to 11 min each on 16 vCPUs (Intel Xeon).", "PBEsol+U single point, 2 runs (16 atoms, 6 k-points, spin-polarised): 11 to 20 s each on 4 vCPUs (Intel Xeon).", "PBEsol+U search for the lowest filling of the orbitals (16 atoms, 6 k-points, spin-polarised, light settings): 14 s on 4 vCPUs (Intel Xeon).", "Together these used 5.1 vCPU-hours."]}}